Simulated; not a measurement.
{"formula": "Y17Mg11Pt8", "space_group": "Pmmm", "property": "electric field gradients and quadrupole couplings", "method": {"name": "r²SCAN", "program": "dft", "known_error": "These runs use's own PAW data, which differ from the ground state's."}, "notes": ["The gradients are for atoms at rest. Vzz is the tensor's principal value of largest size. A coupling is the size of eQVzz/h, for the isotope's tabulated quadrupole moment Q (Stone, IAEA, INDC(NDS)-0833, 2021). A site's number counts its element's sites in the structure's order.", "Spin–orbit coupling is left out, which can move the gradients at and beside Pt. In our tests it moved some heavy elements' by next to nothing, and Bi's in Bi₂Se₃ by over half."], "caution": "Some of these results are doubtful; see the notes after them.", "structure": {"cell": {"a": 3.735, "b": 11.026, "c": 22.02}, "sites": [["Y", "1a", 0, 0, 0], ["Y", "2o", 0.5, 0.2803, 0], ["Y", "2p", 0.5, 0.2601, 0.5], ["Y", "2s", 0.5, 0, 0.14], ["Y", "2s", 0.5, 0, 0.3705], ["Y", "4v", 0.5, 0.3237, 0.1647], ["Y", "4v", 0.5, 0.3324, 0.3361], ["Mg", "1c", 0, 0, 0.5], ["Mg", "2r", 0, 0.5, 0.0735], ["Mg", "2r", 0, 0.5, 0.2482], ["Mg", "2r", 0, 0.5, 0.4303], ["Mg", "4u", 0, 0.1421, 0.2555], ["Pt", "4u", 0, 0.1922, 0.0955], ["Pt", "4u", 0, 0.195, 0.402]], "relaxed_in": "r²SCAN", "starting_structure": "a guess, made by putting other elements into another crystal's structure, and relaxing or resizing it with learned potentials"}, "values": {"sites": {"Y1": {"Vzz_1e21_V_per_m2": 5.5, "asymmetry": 0.08}, "Y2": {"Vzz_1e21_V_per_m2": 5.86, "asymmetry": 0.03}, "Y3": {"Vzz_1e21_V_per_m2": 7.11, "asymmetry": 0.14}, "Y4": {"Vzz_1e21_V_per_m2": 5.86, "asymmetry": 0.06}, "Y5": {"Vzz_1e21_V_per_m2": 7.09, "asymmetry": 0.14}, "Y6": {"Vzz_1e21_V_per_m2": 2.9, "asymmetry": 0.94}, "Y7": {"Vzz_1e21_V_per_m2": 3.52, "asymmetry": 0.13}, "Mg1": {"Vzz_1e21_V_per_m2": 1.1, "asymmetry": 0.0, "isotope": "25Mg", "quadrupole_coupling_size_MHz": 5.29, "highest_NQR_line_MHz": 1.59}, "Mg2": {"Vzz_1e21_V_per_m2": 0.44, "asymmetry": 0.18, "isotope": "25Mg", "quadrupole_coupling_size_MHz": 2.11, "highest_NQR_line_MHz": 0.628}, "Mg3": {"Vzz_1e21_V_per_m2": -0.36, "asymmetry": 0.08, "isotope": "25Mg", "quadrupole_coupling_size_MHz": 1.71, "highest_NQR_line_MHz": 0.514}, "Mg4": {"Vzz_1e21_V_per_m2": 0.38, "asymmetry": 0.09, "isotope": "25Mg", "quadrupole_coupling_size_MHz": 1.84, "highest_NQR_line_MHz": 0.552}, "Mg5": {"Vzz_1e21_V_per_m2": 0.45, "asymmetry": 0.07, "isotope": "25Mg", "quadrupole_coupling_size_MHz": 2.17, "highest_NQR_line_MHz": 0.649}, "Pt1": {"Vzz_1e21_V_per_m2": -20.0, "asymmetry": 0.02, "Vzz_axis": "at 88° to its shortest bond (to Y)"}, "Pt2": {"Vzz_1e21_V_per_m2": 25.3, "asymmetry": 0.46, "Vzz_axis": "along a"}}}, "ground_state": {"method": "r²SCAN", "program": "dft", "energy_above_hull_meV_per_atom": 6, "magnetic_order": "none"}, "notes_on_the_results": {"notes": ["By Löwdin's projections in the DFT code, Pt1's d orbitals hold 9.04 electrons, and dxy + dx²−y² − (dxz + dyz)/2 − dz² is −0.02, with z along the axis of Vzz; Pt2's d orbitals hold 9.07 electrons, and dxy + dx²−y² − (dxz + dyz)/2 − dz² is +0.03, with z along the axis of Vzz. These counts move charge from anions to cations, so they compare only between sites with like neighbours, and to about 0.03 electron. A positive imbalance makes Vzz more positive, but uneven p orbitals, which aren't counted, often outweigh it.", "The gradient at Pt1 and Pt2 is what is left of large parts that cancel.", "At Y1, Y2, Y3, Y4, Y5, Y6, Y7, Mg1, Mg2, Mg3, Mg4 and Mg5, a coarser mesh of k-points may change the gradient by up to a quarter, or by 0.04 × 10²¹ V/m² where it is small.", "We haven't compared a gradient at Pt1 and Pt2 with measurement, so the known error doesn't cover it.", "Where the asymmetry is near 1, Vzz's sign and axis say little."]}, "run_times": {"this_property": ["r²SCAN single point with electric field gradients (36 atoms, 112 k-points): 6.3 min on 4 vCPUs (Intel Xeon).", "r²SCAN single point with electric field gradients on a coarser k-mesh as a check (36 atoms, 56 k-points): 1.8 min on 4 vCPUs (Intel Xeon).", "r²SCAN single point (36 atoms, 112 k-points): 79 s on 16 vCPUs (Intel Xeon).", "Together these used 54 vCPU-minutes."]}}